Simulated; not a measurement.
{"formula": "Pd4InSn", "space_group": "C2/m", "property": "plasma frequency and Fermi velocity", "method": {"name": "r²SCAN", "program": "The DFT code and BoltzTraP2 26.3.1", "known_error": "In our tests on 28 metals, its plasma frequencies missed the measured ones by 13% in the median and were mostly too high, most of all in the magnets Fe and FeSn, at 1.7 and 2.6 times the measured."}, "notes": ["BoltzTraP2 interpolated the bands from 4421 irreducible k-points. The sums over the Fermi surface are at 300 K, without spin–orbit coupling. The plasma frequency is Drude's, unscreened. All electrons are taken to have one mean free path λ, which isn't calculated. Correlations that make electrons heavier are left out."], "structure": {"cell": {"a": 4.748, "b": 8.863, "c": 4.752, "beta": 94.5}, "sites": [["Pd", "4g", 0, 0.3388, 0], ["Pd", "4h", 0, 0.1613, 0.5], ["In", "2a", 0, 0, 0], ["Sn", "2d", 0, 0.5, 0.5]], "relaxed_in": "r²SCAN", "starting_structure": "a calculated one from the Alexandria database"}, "values": {"plasma_frequency_eV": 7.06, "rms_fermi_velocity_1e5_m_per_s": 9.21, "resistivity_times_mean_free_path_1e-16_ohm_m2": 9.26, "lowest_plasma_frequency_eV": 6.79, "highest_plasma_frequency_eV": 7.27, "resistivity_times_mean_free_path_along_best_axis_1e-16_ohm_m2": 8.77, "resistivity_times_mean_free_path_along_worst_axis_1e-16_ohm_m2": 10.0}, "ground_state": {"method": "r²SCAN", "program": "dft", "energy_above_hull_meV_per_atom": 77, "magnetic_order": "none"}, "notes_on_the_results": {"notes": ["The plasma frequency is 7.27 eV at 18° from [10−1], 7.11 at 18° from [101] and 6.79 along b, with a root mean square of 7.06. On their own k-mesh, these sums have 0.37 states per eV and atom at the Fermi level.", "The resistivity times λ is 8.77 × 10⁻¹⁶ Ω m² at 5° from c, 9.08 at 5° from the normal to the bc plane and 10.0 along b, with a harmonic mean of 9.26."]}, "run_times": {"this_property": ["r²SCAN single point with band energies (6 atoms, 480 k-points, bands at 222 k-points): 30 s on 4 vCPUs (Intel Xeon).", "r²SCAN single point with band energies, 8 runs (6 atoms, 480 k-points): from 6 s (bands at 583 k-points) to 27 s (bands at 320 k-points) on 16 vCPUs, summing to 1.8 min.", "BoltzTraP2, band interpolation and Boltzmann transport, 3 runs (6 atoms, 5 bands): from 10 s (222 irreducible k-points) to 25 s (1,590 irreducible k-points) on 4 vCPUs (AMD EPYC), summing to 52 s.", "BoltzTraP2, band interpolation and Boltzmann transport (6 atoms, 5 bands, 4,421 irreducible k-points): 77 s on 32 vCPUs (AMD EPYC).", "Together these used 75 vCPU-minutes."]}}